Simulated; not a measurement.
{"formula": "FeIr", "space_group": "C2/m", "property": "relaxed structure and formation energy", "method": {"name": "r²SCAN", "program": "dft", "known_error": "On magnetic metals in our tests, it missed measured formation enthalpies by 0.08 eV per atom and volumes by 2% on average. Its competing phases and elements may have used any of our builds. Put on one zero, their energies agreed within 0.13 meV per atom in nine of ten, but about one magnetic run in fifty ended in another state."}, "notes": ["A learned potential took the relaxation's first steps, and DFT finished it. No distortion of lower symmetry was looked for, except any that an order of spins or orbitals brings, so the crystal may be unstable against one.", "The values with spin–orbit coupling rest on a further run, with no atom moved and the spins started along c. All the others leave it out.", "The hull is built from a list of measured and predicted phases of these elements, in the same method. Most of those were relaxed by a learned potential and then loosely by DFT, which in a few left the potential's cell as it was.", "In our tests the cohesive energies of 22 transition metals missed by 0.4 eV per atom on average, and a compound carries its elements' errors in proportion.", "The states at the Fermi level are averaged over about 0.1 eV.", "The formation energy is relative to ferromagnetic bcc Fe and fcc Ir.", "r²SCAN puts the magnetic metals Cr, Fe and Co too low in energy beside many of their compounds, so one that has been made can seem unstable, most of all where that element is among its competing phases. In our tests, the formation energies of CoSb, Co₂P, Zr₂Co, HfCo₂, FeGe, FeSi and Cr₃Si lay about 0.1 to 0.2 eV per atom above measured ones, but those of Pt's alloys with Cr or Fe (CrPt₃, FePt, FePt₃ and Fe₃Pt) lay about as far below.", "r²SCAN can give a metal moments that are too large, or that the real one lacks, and can choose the wrong order."], "structure": {"cell": {"a": 9.981, "b": 2.718, "c": 4.493, "beta": 119.12}, "sites": [["Fe", "4i", 0.121, 0, 0.4504], ["Ir", "4i", 0.3729, 0, 0.0384]], "relaxed_in": "r²SCAN", "before_relaxation": {"source": "a calculated one from the Alexandria database", "space_group": "C2/m", "cell": {"a": 9.7, "b": 2.696, "c": 4.546, "beta": 117.73}, "sites": [["Fe", "4i", 0.1277, 0, 0.4607], ["Ir", "4i", 0.3772, 0, 0.0506]]}}, "values": {"formation_energy_eV_per_atom": -0.122, "energy_above_hull_meV_per_atom": 79, "cohesive_energy_eV_per_atom": 6.02, "band_gap_eV": 0.0, "states_at_fermi_level_per_eV_per_atom": 0.74, "unenhanced_sommerfeld_coefficient_mJ_per_K2_per_mol_of_atoms": 1.74, "density_g_per_cm3": 15.47, "volume_Å3_per_atom": 13.31, "magnetic_order": "antiferromagnetic", "kind_of_order_is_decided_in_this_method": true, "net_moment_μB_per_formula_unit": 0.0, "formation_energy_with_spin_orbit_eV_per_atom": -0.122, "band_gap_with_spin_orbit_eV": 0.0, "states_at_fermi_level_with_spin_orbit_per_eV_per_atom": 0.74, "dimensions_of_bonding": 3, "is_polar": false, "nearest_neighbours_Å": {"Fe–Ir": 2.61}, "neighbours": {"Fe": "7 Ir (3 at 2.61 and 4 at 2.64 Å) and 5 Fe (1 at 2.66, 2 at 2.72 and 2 at 2.75 Å) [anticuboctahedron]", "Ir": "7 Fe (3 at 2.61 and 4 at 2.64 Å) and 5 Ir (2 at 2.68 and 3 at 2.72 Å) [anticuboctahedron]"}, "lowest_mixture_of_other_formulas": [{"formula": "Fe9Ir7", "space_group": "Pm-3m", "share_of_atoms": 0.8, "formation_energy_eV_per_atom": -0.153, "structure_is_by_analogy": true}, {"formula": "FeIr3", "space_group": "I4/mmm", "share_of_atoms": 0.2, "formation_energy_eV_per_atom": -0.099, "structure_is_from": "the Materials Project"}], "energy_above_that_mixture_meV_per_atom": 21}, "notes_on_the_results": {"notes": ["The crystal lies 79 meV per atom above another structure of this formula, one built by analogy with a form of FeRh, in space group Pm-3m. That structure has a formation energy of −0.200 eV per atom and 13.4 Å³ per atom, and is listed with 2 atoms in its primitive cell. On its own mesh of k-points, that structure's gap is zero in r²SCAN."]}, "run_times": {"relaxation_and_ground_state": ["The learned potential PET-OMat, first guess at the structure, which DFT may not use (4 atoms): 9 s on 4 vCPUs (AMD EPYC).", "r²SCAN single point, 8 runs (4 atoms): from 9 s (972 k-points, light settings) to 18 s (972 k-points, spin-polarised, light settings) on 4 vCPUs (AMD EPYC), summing to 1.9 min.", "r²SCAN single point, 11 runs (8 atoms, spin-polarised): from 6 s to 16 s (both of those: 400 k-points, light settings) on 16 vCPUs (AMD EPYC), summing to 1.8 min.", "r²SCAN relaxation, 4 runs (spin-polarised): from 16 s (8 atoms, 400 k-points, 7 steps) to 51 s (4 atoms, 3,840 k-points, 6 steps) on 16 vCPUs (AMD EPYC), summing to 2.2 min.", "r²SCAN single point with band energies (8 atoms, 800 k-points, bands at 571 k-points, spin-polarised): 26 s on 16 vCPUs (AMD EPYC).", "r²SCAN single point with density of states (8 atoms, 225 k-points, 1,800-point k-mesh for the density of states, spin-polarised): 15 s on 16 vCPUs (AMD EPYC).", "r²SCAN+SOC single point with density of states (8 atoms, 225 k-points, 1,800-point k-mesh for the density of states): 51 s on 16 vCPUs (AMD EPYC).", "Together these used 96 vCPU-minutes."]}}